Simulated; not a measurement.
{"material": "amorphous Ga₆₄Sn₂₈Hf₈ oxide", "family": "amorphous oxide semiconductors", "design": {"base": "Ga", "second": "Hf", "second_percent": 8, "third": "Sn", "third_percent": 28, "fourth": null, "fourth_percent": 0}, "nominal_atomic_percent": {"Ga": 23.88, "Hf": 2.99, "O": 62.69, "Sn": 10.45}, "method": "One cell of this glass, which learned potentials quenched from the melt and DFT then relaxed. One cell's values scatter about the glass's. Springs kept the hot anions from pairing. So fast a quench leaves more disorder than a real glass has, and the composition may really crystallise or unmix. VASP then calculated the cells in r²SCAN+rVV10 at one k-point, without spin. A cell counts as relaxed if no force is over 0.15 eV/Å. A learned potential proposes how the ions follow a strain or a field, and directions in which it slides are pinned. That can leave one cell's modulus a fifth too high. The moduli are Voigt's averages, an upper bound. Neighbours are counted within 1.32 times the cation's usual distance to its three nearest anions, and their means are over the cations. The mean bond length averages each kind of bond's median. The formation energy is from the elements' crystals and molecules, whose runs had their own cutoff and k-meshes, with no correction. The electrons' responses are plain r²SCAN's. The spectrum is of independent electrons on a finer mesh, with the empty bands raised by HSE06's shift. Tauc's line is fitted where α is 30,000 to 200,000 per cm, and no gap is given where it ends well below the cells' lowest transitions. The index is at 633 nm, from ε∞ in a finite field, with that spectrum's dispersion.", "check_against_measurements": {"summary": "Against measurements on dense films and bulk glasses of oxides and oxynitrides, this method's mean error, and its root-mean-square error in a change, were: density 1% low and 5% (45 cases); Young's modulus 18% low and 21% (29 cases); index 1% high and 3% (34 cases); dielectric constant κ 3% low and 37% (76 cases); Tauc gap 13% low and 23% (31 cases, and 1 with no value). Over amorphous materials of all sorts, they were 1% high and 2% for 50 bond lengths, and 1% high and 13% for 53 coordination numbers. No formation energy or thermal conductivity was compared.", "properties": {"density": {"bar": "met", "least_change_taken_as_resolved": "12%"}, "Young's modulus": {"bar": "missed, with an error in a change of 21% (23% among films), against a bar of 11% and 64% for predicting no change", "least_change_taken_as_resolved": "26%"}, "refractive index": {"bar": "missed, with an error in a change of 4.1% among films, against a bar of 3.5% and 19% for predicting no change", "least_change_taken_as_resolved": "7%"}, "dielectric constant κ": {"bar": "missed, with an error in a change of 37% (45% among films), against a bar of 15% and 90% for predicting no change", "least_change_taken_as_resolved": "57%"}, "mean bond length": {"bar": "missed, with an error in a change of 2.7% among films, against a bar of 2% and 22% for predicting no change", "least_change_taken_as_resolved": "4%"}, "mean coordination number": {"bar": "missed, with an error in a change of 13% (15% among films), against a bar of 10% and 69% for predicting no change", "least_change_taken_as_resolved": "17%"}}}, "atoms_in_the_cell": {"Ga": 24, "Hf": 3, "O": 64, "Sn": 11}, "density_g_per_cm3": 5.985, "youngs_modulus_gpa": 102.227, "mean_coordination": 5.026, "mean_bond_length_angstrom": 1.966, "formation_energy_ev_per_atom": -2.049, "bulk_modulus_gpa": 112.937, "shear_modulus_gpa": 37.886, "failures": [], "structure_from_the_learned_potential": {"cubic_cell_side_angstrom": 10.818, "positions_angstrom": {"Ga": [[4.426, 3.839, 0.042], [2.381, 0.173, 9.066], [10.508, 2.218, 8.529], [3.801, 4.69, 7.722], [10.124, 2.206, 2.822], [9.281, 9.782, 4.252], [1.451, 8.516, 3.556], [8.787, 4.652, 1.095], [7.595, 0.987, 8.077], [8.697, 5.828, 4.547], [1.286, 2.909, 5.672], [0.687, 6.389, 5.956], [7.597, 0.867, 3.108], [1.482, 8.028, 0.506], [1.497, 10.416, 5.738], [9.681, 7.542, 10.151], [5.609, 9.044, 8.978], [7.632, 6.963, 7.948], [0.755, 4.685, 2.823], [5.593, 7.064, 5.352], [9.207, 4.027, 6.686], [6.288, 1.062, 0.183], [4.345, 10.068, 4.208], [9.511, 10.555, 0.881]], "Hf": [[1.057, 5.041, 10.264], [10.056, 9.627, 8.032], [1.647, 2.042, 0.672]], "O": [[10.646, 2.805, 6.763], [6.384, 7.295, 9.313], [8.399, 2.792, 7.888], [6.611, 1.875, 9.407], [4.741, 10.729, 2.492], [7.731, 0.562, 1.217], [0.499, 3.167, 3.888], [5.278, 8.949, 5.269], [5.51, 10.224, 10.463], [6.965, 7.728, 6.469], [3.109, 3.132, 7.092], [10.008, 5.899, 0.316], [7.471, 4.771, 10.467], [2.57, 5.094, 2.779], [8.848, 7.703, 4.176], [9.251, 9.505, 2.349], [8.214, 7.906, 0.435], [2.663, 3.601, 10.521], [6.475, 0.859, 6.564], [10.682, 3.903, 9.244], [10.759, 1.071, 1.363], [0.28, 9.62, 4.552], [10.144, 9.501, 10.264], [5.087, 7.904, 1.008], [5.775, 3.319, 6.794], [9.044, 9.83, 6.29], [8.814, 3.095, 1.928], [1.085, 1.431, 9.493], [5.006, 4.341, 9.147], [4.208, 8.36, 8.027], [8.431, 3.836, 4.996], [0.712, 7.227, 9.743], [4.494, 3.765, 4.23], [7.706, 5.972, 2.013], [2.945, 0.509, 0.122], [9.274, 0.971, 3.85], [1.688, 4.756, 5.752], [9.389, 0.635, 8.564], [7.77, 5.202, 7.59], [5.165, 2.352, 0.957], [4.413, 6.8, 3.789], [9.997, 5.614, 3.088], [7.359, 10.156, 4.16], [0.411, 7.919, 1.997], [9.828, 5.727, 6.077], [2.771, 8.596, 2.011], [2.694, 9.495, 4.635], [2.483, 5.655, 8.608], [2.534, 9.054, 10.066], [1.608, 6.893, 4.435], [6.458, 2.279, 3.459], [0.631, 3.871, 1.156], [3.915, 0.379, 8.091], [9.203, 7.765, 8.392], [2.656, 2.086, 2.364], [1.143, 10.228, 7.625], [6.771, 5.728, 4.712], [2.436, 6.411, 0.471], [7.093, 9.86, 8.22], [2.078, 1.29, 5.677], [4.514, 1.011, 4.792], [1.035, 7.771, 7.077], [4.321, 5.899, 6.308], [5.056, 5.272, 1.028]], "Sn": [[6.603, 6.572, 0.39], [4.403, 1.664, 6.692], [9.229, 7.451, 2.224], [4.483, 2.046, 2.974], [2.436, 7.657, 8.474], [3.229, 5.398, 4.655], [3.782, 6.589, 1.892], [6.444, 3.749, 4.926], [6.898, 3.83, 8.735], [3.995, 9.764, 0.86], [6.967, 9.74, 6.106]]}}, "structure_relaxed_by_dft": {"cubic_cell_side_angstrom": 10.798, "positions_angstrom": {"Ga": [[4.412, 3.835, 0.038], [2.375, 0.175, 9.059], [10.468, 2.21, 8.531], [3.797, 4.686, 7.703], [10.118, 2.202, 2.85], [9.263, 9.771, 4.25], [1.448, 8.504, 3.535], [8.783, 4.634, 1.104], [7.583, 0.972, 8.066], [8.675, 5.816, 4.545], [1.316, 2.899, 5.69], [0.682, 6.385, 5.942], [7.587, 0.873, 3.094], [1.458, 8.037, 0.488], [1.509, 10.377, 5.734], [9.657, 7.525, 10.133], [5.595, 9.023, 8.951], [7.612, 6.939, 7.928], [0.749, 4.681, 2.818], [5.579, 7.056, 5.34], [9.209, 4.011, 6.683], [6.267, 1.059, 0.183], [4.353, 10.047, 4.188], [9.502, 10.543, 0.87]], "Hf": [[1.052, 5.051, 10.229], [10.045, 9.591, 8.012], [1.641, 2.044, 0.673]], "O": [[10.634, 2.77, 6.749], [6.364, 7.269, 9.297], [8.397, 2.769, 7.893], [6.571, 1.872, 9.381], [4.75, 10.717, 2.474], [7.722, 0.56, 1.2], [0.519, 3.17, 3.905], [5.261, 8.935, 5.278], [5.505, 10.202, 10.436], [6.977, 7.707, 6.437], [3.098, 3.116, 7.086], [9.999, 5.896, 0.323], [7.468, 4.763, 10.448], [2.573, 5.082, 2.76], [8.839, 7.7, 4.181], [9.245, 9.494, 2.343], [8.186, 7.902, 0.435], [2.646, 3.606, 10.493], [6.461, 0.855, 6.548], [10.649, 3.921, 9.205], [10.749, 1.073, 1.378], [0.286, 9.603, 4.541], [10.167, 9.465, 10.253], [5.076, 7.895, 1.003], [5.758, 3.315, 6.793], [9.034, 9.816, 6.278], [8.79, 3.076, 1.951], [1.073, 1.437, 9.499], [5.001, 4.359, 9.134], [4.205, 8.318, 7.997], [8.421, 3.815, 4.99], [0.711, 7.205, 9.697], [4.474, 3.761, 4.236], [7.684, 5.968, 2.014], [2.952, 0.521, 0.134], [9.257, 0.968, 3.878], [1.697, 4.758, 5.766], [9.371, 0.605, 8.584], [7.749, 5.176, 7.568], [5.152, 2.358, 0.962], [4.401, 6.806, 3.771], [9.963, 5.6, 3.081], [7.326, 10.134, 4.139], [0.404, 7.887, 1.992], [9.806, 5.723, 6.083], [2.752, 8.599, 1.991], [2.705, 9.458, 4.621], [2.465, 5.652, 8.574], [2.528, 9.054, 10.027], [1.6, 6.87, 4.409], [6.448, 2.289, 3.451], [0.616, 3.865, 1.146], [3.926, 0.368, 8.092], [9.185, 7.743, 8.37], [2.642, 2.085, 2.375], [1.144, 10.226, 7.628], [6.748, 5.712, 4.687], [2.431, 6.415, 0.451], [7.093, 9.831, 8.204], [2.108, 1.271, 5.677], [4.516, 1.01, 4.775], [1.024, 7.798, 7.042], [4.313, 5.896, 6.293], [5.047, 5.264, 1.036]], "Sn": [[6.585, 6.56, 0.392], [4.389, 1.648, 6.679], [9.203, 7.446, 2.227], [4.472, 2.053, 2.974], [2.421, 7.655, 8.445], [3.221, 5.395, 4.638], [3.766, 6.583, 1.88], [6.433, 3.738, 4.927], [6.889, 3.815, 8.727], [3.995, 9.748, 0.853], [6.959, 9.722, 6.086]]}}, "run_times": ["melt and quench on the learned potential PET-MAD-S 1.6 (with VASP's single points, to correct its pressure), 5 runs (99 to 102 atoms): 2,095 to 5,019 s each on 16 vCPUs (AMD EPYC, Intel Xeon).", "r²SCAN+rVV10 relaxation in VASP, 6 runs (99 to 102 atoms): 752 to 3,078 s each on 16 vCPUs (AMD EPYC, Intel Xeon).", "r²SCAN response to a field in VASP, 4 runs (99 to 102 atoms): 1,623 to 2,803 s each on 16 vCPUs (AMD EPYC, Intel Xeon).", "r²SCAN+rVV10 force constants in VASP, 4 runs (99 to 102 atoms): 1,640 to 2,325 s each on 16 vCPUs (AMD EPYC, Intel Xeon).", "r²SCAN+rVV10 elastic constants in VASP, 6 runs (99 to 102 atoms): 2,255 to 3,085 s each on 16 vCPUs (AMD EPYC, Intel Xeon).", "HSE06 levels in VASP, 4 runs (99 to 102 atoms): 358 to 703 s each on 16 vCPUs (AMD EPYC, Intel Xeon).", "r²SCAN optical spectrum in VASP, 4 runs (99 to 102 atoms): 1,313 to 2,394 s each on 16 vCPUs (AMD EPYC, Intel Xeon).", "melt and quench on the learned potential PET-MAD-S 1.6 (102 atoms): 4,648 s on 4 vCPUs (Intel Xeon)."]}